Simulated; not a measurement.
{"formula": "Sr2RuO4", "space_group": "I4/mmm", "property": "dilute substitutional solute", "of": {"solute": "Ga"}, "method": {"name": "r²SCAN supercell, relaxed in a fixed cell and corrected for its strain", "program": "dft", "known_error": "In pure non-magnetic metals, plain r²SCAN missed 22 measured heats of solution by 0.13 eV on average and up to 0.5, 32 changes of volume by 0.6 Å³ and up to 3.8, with transition metals' the worst, and 18 bindings with a vacancy by 0.07 eV and up to 0.2, and all three heats at saturation were 0.3 to 0.7 eV too high; no compound was checked; no magnet was checked in this functional."}, "notes": ["One atom of Ga took the place of one of Ru or Sr or O in a ferromagnetic supercell of 63 atoms that repeats every 10.4 Å, and the atoms were relaxed in the fixed cell. Each of four unlike sites was calculated.", "An element's sites are numbered in the order in which the structure lists them.", "The remaining notes are on the crystal's structure and ground state.", "Without a U, r²SCAN can turn an insulating oxide or halide with moments into a metal.", "r²SCAN can give a metal moments that are too large, or that the real one lacks, and can choose the wrong order."], "caution": "The crystal's structure or ground state is in some doubt; see the notes after the results.", "structure": {"cell": {"a": 3.89, "c": 12.692}, "sites": [["Sr", "4e", 0, 0, 0.3538], ["Ru", "2a", 0, 0, 0], ["O", "4c", 0, 0.5, 0], ["O", "4e", 0, 0, 0.1618]], "relaxed_in": "r²SCAN", "starting_structure": "a measured one from the Crystallography Open Database"}, "values": {"replaces": "Ru", "heat_of_solution_from_its_element_eV": -3.47, "chemical_potential_of_the_replaced_atom_for_that_heat_from_its_element_eV": -0.86, "heat_of_solution_at_saturation_eV": -0.05, "change_of_volume_Å3_per_solute_atom": -0.7}, "ground_state": {"method": "r²SCAN", "program": "dft", "energy_above_hull_meV_per_atom": 0, "magnetic_order": "ferromagnetic", "kind_of_order_is_decided_in_this_method": false}, "notes_on_the_results": {"notes": ["Its heat of solution on Ru is −3.47 eV, counted from α-Ga (space group Cmce), so dissolving it gives off heat. That is for the growth of the host that favours the solute most, with a chemical potential, counted from the element at 0 K, of −0.86 eV for Ru, in equilibrium with solid Sr₄RuO₆ from Alexandria and solid Sr₄Ru₂O₉ from the Materials Project. The heat would be 1.14 eV on Sr, 4.03 eV on O1 and 4.87 eV on O2, in the growth that favours each. So those differences needn't be site preferences. The Ga prefers the site of Ru to that of Sr by 4.80 eV where the host is grown poorest in Ru, the site of Ru to that of Sr by 4.24 eV where it is poorest in Sr, and the site of Ru to that of Sr by 4.37 eV where it is poorest in O. At saturation the heat on Ru is −0.05 eV, with chemical potentials, counted from the elements at 0 K, of −2.56 eV for Ga and 0.00 eV for Ru, in equilibrium with solid Sr₆GaRu₂O₁₂ (structure by analogy). That heat depends on how stable solid Sr₆GaRu₂O₁₂ really is, for which only a predicted structure was used. With little or no cost even then, it may dissolve far beyond the dilute limit, or form a compound that isn't listed.", "With the Ga on Ru, relaxing moves the nearest atoms: 6 O by 0.01 Å inwards on average. The Ga stays on the site, and as nearest neighbours has 6 O at 1.96 to 2.00 Å. By the cell's stress and the host's bulk modulus, each atom of Ga would shrink the crystal by 0.7 Å³, or 5% of a mean atom's volume. The Ga has next to no moment. It changes the crystal's net moment by −1.00 μB.", "On Sr the Ga would change the volume by +0.3 Å³, and has 9 O at 1.97 to 3.07 Å. On O1 it would change the volume by +20.8 Å³, ends 1.04 Å off the site, and has 2 O at 1.83 to 1.92 Å. On O2 it would change the volume by +17.9 Å³, and has 1 Ru at 2.24 Å and 1 Sr at 2.69 Å.", "No site between the atoms was calculated. Each cell was relaxed again after the Ga had been pushed 0.3 Å off its place, so that no symmetry could hold it. That lowered the cell's energy by 2.03 eV for the lone Ga on O1, and the results above are for that form. A lower form may still have been missed. Zero-point motion and the entropy of vibrations are left out.", "The remaining notes are on the crystal's structure and ground state.", "The magnetic order is undecided, since the lowest states are too close to rank with confidence.", "The Ru ions lie on a symmetry axis and, by a rough count from the net moment, may have their d level partly filled, and no run started from a Jahn–Teller distortion that alternates from ion to ion. So r²SCAN could have missed a gap that needs such a distortion, or an order of the orbitals or charges.", "The ground state leaves out spin–orbit coupling, which is strong on Ru, and can change or remove the moments, and with them the order and any gap."]}, "run_times": {"this_property": ["Choice of a supercell: 3 s on 16 vCPUs (AMD EPYC).", "r²SCAN single point, 8 runs (spin-polarised): from 10 s (7 atoms, 1,728 k-points) to 11 min (63 atoms, 192 k-points) on 16 vCPUs (AMD EPYC), summing to 21 min.", "r²SCAN relaxation in a fixed cell, 13 runs (63 atoms, 3×3×3 k-mesh, spin-polarised): from 34 s (6 steps) to 13 min (31 steps) on 16 vCPUs (AMD EPYC), summing to 32 min.", "Together these used 14 vCPU-hours.", "Its runs, timed or not, include those on the perfect crystal, but not any shared ones behind its elements' energies and its competing phases."]}}